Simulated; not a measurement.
{"formula": "TiAl", "space_group": "P4/mmm", "property": "dilute substitutional solute", "of": {"solute": "La"}, "method": {"name": "r²SCAN supercell, relaxed in a fixed cell and corrected for its strain", "program": "dft", "known_error": "In pure non-magnetic metals, plain r²SCAN missed 22 measured heats of solution by 0.13 eV on average and up to 0.5, 32 changes of volume by 0.6 Å³ and up to 3.8, with transition metals' the worst, and 18 bindings with a vacancy by 0.07 eV and up to 0.2, and all three heats at saturation were 0.3 to 0.7 eV too high; no compound was checked; no magnet was checked in this functional."}, "notes": ["Those differ slightly, which adds to the error of any difference between the runs, and can by itself fail a check.", "One atom of La took the place of one of Ti or Al in an antiferromagnetic supercell of 48 atoms that repeats every 9.4 Å, and the atoms were relaxed in the fixed cell. Each of two unlike sites was calculated.", "No site between the atoms was calculated. Each relaxation kept its starting symmetry, so a lower form with less would have been missed. Zero-point motion and the entropy of vibrations are left out."], "caution": "The crystal's structure or ground state is in some doubt; see the notes after the results.", "structure": {"cell": {"a": 2.81, "c": 4.075}, "sites": [["Ti", "1a", 0, 0, 0], ["Al", "1d", 0.5, 0.5, 0.5]], "relaxed_in": "r²SCAN", "starting_structure": "a calculated one from the Materials Project"}, "values": {"heat_of_solution_from_its_element_eV": null, "heat_of_solution_at_saturation_eV": null, "change_of_volume_Å3_per_solute_atom": null}, "ground_state": {"method": "r²SCAN", "program": "dft", "energy_above_hull_meV_per_atom": 0, "magnetic_order": "antiferromagnetic", "kind_of_order_is_decided_in_this_method": false}, "notes_on_the_results": {"notes": ["With the La on Ti, a check fails. It changes the moments of atoms over 5.7 Å away by up to 0.6 μB, so the supercell has left the crystal's magnetic state. With the La on Al, a check fails. It changes the moments of atoms over 5.7 Å away by up to 0.4 μB, so the supercell has left the crystal's magnetic state. So the numbers below are only as calculated, and none counts as a value.", "Its heat of solution on Ti is 1.68 eV, counted from double hcp La (space group P6_3/mmc). That is for the growth of the host that favours the solute most, with a chemical potential, counted from the element at 0 K, of −0.37 eV for Ti, in equilibrium with solid Ti₂Al₃ (structure by analogy). It would be 2.67 eV on Al, in the growth that favours each. So those differences aren't site preferences. In a growth in which the host is poorest in Ti, the La prefers the site of Ti to that of Al by 1.21 eV. In a growth in which the host is poorest in Al, the La prefers the site of Ti to that of Al by 0.76 eV. At saturation the heat on Ti is 2.10 eV, with chemical potentials, counted from the elements at 0 K, of −0.24 eV for La and −0.20 eV for Ti, in equilibrium with solid LaAl from the Materials Project. The higher that is, the less dissolves.", "Relaxing moves the nearest atoms: 4 Ti by 0.10 Å outwards on average; 8 Al by 0.13 Å outwards on average. By the cell's stress and the host's bulk modulus, each atom of La would swell the crystal by 20.9 Å³, or 130% of a mean atom's volume. For the fixed cell's strain, 0.13 eV has been taken off its energy there. For so large a misfit, larger cells changed the heats by up to 0.2 eV in our tests. The La itself has next to no moment. The cell has a net moment of 6.78 μB.", "The remaining notes are on the crystal's structure and ground state.", "The magnetic order is undecided, since the lowest states are too close to rank with confidence. Only some starts reach its moments, and DFT often gives such a metal moments that the real one lacks, so this one's may not be real."]}, "run_times": {"this_property": ["Choice of a supercell: 3 s on 16 vCPUs (AMD EPYC).", "r²SCAN single point, 4 runs (spin-polarised): from 29 s (4 atoms, 2,520 k-points) to 6.3 min (48 atoms, 210 k-points) on 16 vCPUs (AMD EPYC), summing to 7.9 min.", "r²SCAN relaxation in a fixed cell, with its SCF unconverged (48 atoms, 3×3×3 k-mesh, spin-polarised): 5.7 min on 16 vCPUs (AMD EPYC).", "r²SCAN relaxation in a fixed cell (48 atoms, 3×3×3 k-mesh, spin-polarised, 5 steps): 23 min on 32 vCPUs (AMD EPYC).", "r²SCAN relaxation in a fixed cell, 3 runs (48 atoms, 3×3×3 k-mesh, spin-polarised): from 61 s (4 steps) to 5.2 min (5 steps) on 16 vCPUs (AMD EPYC), summing to 8.1 min.", "r²SCAN single point (48 atoms, 210 k-points, spin-polarised): 3.3 h on 16 vCPUs (AMD EPYC).", "Together these used 71 vCPU-hours.", "Its runs, timed or not, include those on the perfect crystal, but not any shared ones behind its elements' energies and its competing phases."]}}